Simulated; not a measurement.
{"formula": "Ni4AuN", "space_group": "C2/c", "property": "electric field gradients and quadrupole couplings", "method": {"name": "r²SCAN", "program": "our DFT code", "known_error": "These runs use's own PAW data, which differ from the ground state's."}, "notes": ["The gradients are for atoms at rest. Vzz is the tensor's principal value of largest size. A coupling is the size of eQVzz/h, for the isotope's tabulated quadrupole moment Q (Stone, IAEA, INDC(NDS)-0833, 2021). A site's number counts its element's sites in the structure's order.", "Spin–orbit coupling is left out, which can move the gradients at and beside Au. In our tests it moved some heavy elements' by next to nothing, and Bi's in Bi₂Se₃ by over half."], "caution": "Some of these results are doubtful; see the notes after them.", "values": {"sites": {"Ni1": {"Vzz_1e21_V_per_m2": 6.34, "asymmetry": 0.4, "isotope": "61Ni", "quadrupole_coupling_size_MHz": 24.8, "highest_NQR_line_MHz": 12.7}, "Ni2": {"Vzz_1e21_V_per_m2": 7.46, "asymmetry": 0.43, "isotope": "61Ni", "quadrupole_coupling_size_MHz": 29.2, "highest_NQR_line_MHz": 15.1}, "Au": {"Vzz_1e21_V_per_m2": 5.43, "asymmetry": 0.1, "Vzz_axis": "at 63° to its shortest bond (to Ni)", "isotope": "197Au", "quadrupole_coupling_size_MHz": 71.8, "highest_NQR_line_MHz": 36.0}, "N": {"Vzz_1e21_V_per_m2": -0.77, "asymmetry": 0.48, "isotope": "14N", "quadrupole_coupling_size_MHz": 0.38, "highest_NQR_line_MHz": 0.331}}}, "structure": {"cell": {"a": 11.583, "b": 4.663, "c": 5.138, "beta": 106.37}, "sites": [["Ni", "8f", 0.0995, 0.0875, 0.9367], ["Ni", "8f", 0.2052, 0.418, 0.6569], ["Au", "4e", 0, 0.3917, 0.25], ["N", "4c", 0.25, 0.25, 0]], "relaxed_in": "r²SCAN", "starting_structure": "a calculated one from the Alexandria database"}, "ground_state": {"method": "r²SCAN", "program": "our DFT code", "energy_above_hull_meV_per_atom": 87, "magnetic_order": "none"}, "notes_on_the_results": {"notes": ["By Löwdin's projections in our DFT code, Au's d orbitals hold 9.72 electrons, and dxy + dx²−y² − (dxz + dyz)/2 − dz² is −0.01, with z along the axis of Vzz. These counts move charge from anions to cations, so they compare only between sites with like neighbours, and to about 0.03 electron. A positive imbalance makes Vzz more positive, but uneven p orbitals, which aren't counted, often outweigh it.", "The gradient at Au is less sure than the known error says. Those of linear gold(I) were 11 to 38% too small, and those of square-planar gold(III) up to 1.9 mm/s off, most of all where the measured one is near zero.", "The gradient at Ni1 and Ni2 is less sure than the known error says. In our repeats of gradients over 0.3 × 10²¹ V/m² that passed our other checks, our DFT code's and VASP's sizes differed by over a quarter at 17 of 48 sites of Ni, against 4% of the sites of most other elements.", "At Ni1, Ni2 and N, a coarser mesh of k-points may change the gradient by up to a quarter, or by 0.04 × 10²¹ V/m² where it is small."]}, "run_times": {"this_property": ["Our DFT code, r²SCAN single point with electric field gradients (12 atoms, 1,620 k-points): 41 s on 16 vCPUs (Intel Xeon).", "Our DFT code, r²SCAN single point with electric field gradients on a coarser k-mesh as a check (12 atoms, 768 k-points): 44 s on 4 vCPUs (Intel Xeon).", "Our DFT code, r²SCAN single point (12 atoms, 768 k-points): 32 s on 16 vCPUs (Intel Xeon).", "Together these used 22 vCPU-minutes."]}}